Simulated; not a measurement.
{"formula": "Rb2LiCoH6", "space_group": "P-3m1", "property": "band gap", "method": {"name": "HSE06, without phonons or spin–orbit coupling, but for the values that name the coupling", "program": "dft", "known_error": "In our tests on eight compounds of Cr, Fe, Co or Ni without moments, HSE06's gap was always wider than the measured one, by 0.5 to 2.3 eV, about as much as it lay above plain r²SCAN's."}, "notes": ["If this gap lies between the filled and the empty d levels of Co, HSE06 may overstate it, since in pyrite it sets such levels over 1 eV farther apart than GW does (Zhang and Jiang, 2021, Front. Chem. 9, 747972)."], "structure": {"cell": {"a": 5.834, "c": 4.711}, "sites": [["Rb", "2d", "1/3", "2/3", 0.2555], ["Li", "1a", 0, 0, 0], ["Co", "1b", 0, 0, 0.5], ["H", "6i", 0.1261, 0.8739, 0.6907]], "relaxed_in": "r²SCAN", "starting_structure": "a calculated one, made by putting other elements into a structure from the Materials Project or the Crystallography Open Database and relaxing it with the learned potential PET-OMat"}, "values": {"band_gap_eV": 4.65, "gap_type": "indirect", "valence_top_at": "Γ", "conduction_bottom_at": "L", "least_direct_gap_eV": 4.69, "least_direct_gap_at": "L", "band_gap_with_spin_orbit_eV": 4.61}, "ground_state": {"method": "r²SCAN", "program": "dft", "energy_above_hull_meV_per_atom": 0, "band_gap_eV": 2.7, "magnetic_order": "none"}, "notes_on_the_results": {"notes": ["The gap with spin–orbit coupling is HSE06's, less the 0.04 eV that the coupling takes from the gap in r²SCAN on this structure."]}, "run_times": {"this_property": ["HSE06 single point with band energies (10 atoms, 80 k-points, bands at 4 k-points): 7 s on 16 vCPUs (AMD EPYC).", "r²SCAN+SOC single point with band energies (10 atoms, 80 k-points, with a search for the band edges over many further k-points): 4 s on 16 vCPUs (AMD EPYC).", "Together these used 2.9 vCPU-minutes.", "Of these, the runs added for a study of the band edges with spin–orbit coupling (methods run: r²SCAN+SOC) used 64 vCPU-seconds.", "A calculation may also rest on runs that weren't added for it."]}}